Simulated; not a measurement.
{"formula": "NaVO2", "space_group": "C2/m", "property": "orbital make-up of the electronic states", "method": {"name": "r²SCAN+U (U = 1 eV on V), with Löwdin's projections of the states", "program": "our DFT code", "known_error": "In our tests on eleven compounds of Cr to Ni, VASP's U, which acts on other orbitals than our DFT code's, gave the d states 1 to 9 points more of the valence edge, in one made the lowest empty state another band's, and moved the d states' centre up by up to 0.4 eV and the anion's p down by up to 0.6 in the five where those were compared, while another choice of orbitals often changes a share by 10 to 60% of itself."}, "notes": ["Our DFT code projects the states on free atoms' orbitals, made orthogonal by Löwdin's method, and our own script averages over energy, so counts and shares are approximate.", "A shell's centre is the mean energy of the middle 80% of its filled states, over all its element's atoms, and its marks are the means around their 10% and 90% points. Its count includes its share of the bonds, so a formally empty shell has one too.", "What a shell has below the lowest energy that is counted, as in the 2s bands of N, O and F, is left out, so its count can be short.", "Energies are from the valence-band top, and states are counted down to −12 eV. A shell may have gaps between its marks, so its centre is a mean and needn't be a level. Weight in a distant band can pull a mark far out, and the centre too.", "The U lowers the filled states of the shell that it acts on and raises the empty ones, so these figures depend on its size.", "The shares of the highest filled and the lowest empty state are means over any states that are degenerate with them. Those within 0.3 eV can differ, since a flatter band nearby can outweigh that state.", "The rest of the states lies in shells that aren't named, such as most elements' outer s, or in no orbital, as between the atoms. Most metals' empty p shells aren't projected on, so their neighbours' counts and shares take in part of that weight.", "The remaining notes are on the crystal's structure and ground state.", "In our tests on oxides, the gap in r²SCAN with a U missed measured ones by 0.5 eV on average, and was about as often too wide as too narrow.", "r²SCAN+U can choose the wrong magnetic order, or give one to a crystal that really has none.", "With a U, an order of the d orbitals can distort a crystal far more than it really does."], "caution": "The crystal's structure or ground state is in some doubt; see the notes after the results.", "values": {"filled_shells": {"V 3d": {"electrons_per_atom": 3.1, "centre_eV": -2.47, "lower_mark_eV": -5.7, "upper_mark_eV": -0.2}, "O 2p": {"electrons_per_atom": 5.1, "centre_eV": -4.23, "lower_mark_eV": -5.7, "upper_mark_eV": -2.6}}, "shares_within_0.3_eV_of_the_valence_band_top_percent": {"V 3d": 72, "O 2p": 26, "the rest": 2}, "shares_within_0.3_eV_of_the_conduction_band_bottom_percent": {"V 3d": 85, "O 2p": 13, "the rest": 2}, "shares_of_the_highest_filled_state_percent": {"V 3d": 65, "O 2p": 33, "the rest": 2}, "shares_of_the_lowest_empty_state_percent": {"V 3d": 87, "O 2p": 10, "the rest": 3}}, "structure": {"cell": {"a": 5.27, "b": 2.971, "c": 5.637, "beta": 108.67}, "sites": [["Na", "2a", 0, 0, 0], ["V", "2d", 0, 0.5, 0.5], ["O", "4i", 0.2288, 0, 0.7028]], "relaxed_in": "r²SCAN+U (U = 1 eV on V)", "starting_structure": "a calculated one from the Materials Project"}, "ground_state": {"method": "r²SCAN+U", "program": "our DFT code", "energy_above_hull_meV_per_atom": 0, "magnetic_order": "antiferromagnetic", "kind_of_order_is_decided_in_this_method": false}, "notes_on_the_results": {"notes": ["The remaining notes are on the crystal's structure and ground state.", "The crystal's structure is within 0.1 Å of space group R-3m.", "The crystal's relaxation began in space group R-3m with 4 atoms in the primitive cell, and didn't keep that symmetry.", "The magnetic order is undecided, since the states that were compared may fill their orbitals differently.", "The electrons with a U may settle in several states, and this is the lowest that a search found in this cell."]}, "run_times": {"this_property": ["Our DFT code, r²SCAN+U single point with density of states (8 atoms, 405 k-points, 3,971-point k-mesh for the density of states, spin-polarised): 29 s on 16 vCPUs (AMD EPYC)."]}}